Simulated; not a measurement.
{"compound": "Pb(C13H22NS2)2", "formula": "C26H44N2PbS4", "g_per_mol": 720.1, "ligands_with_charges_guessed_from_their_bond_lengths": {"C13H22NS2": "S=C([S-])N(C1CCCCC1)C1CCCCC1, bound by 2 S"}, "crystal": "The start is a measured structure (at 100 K, Afzaal et al., 2004, doi:10.1039/b313063k; COD 7204762). As it's used here, it's in P2_1/c and is made of molecules, with 4 C26H44N2PbS4 in a primitive cell.", "method": "Plane-wave PAW DFT in VASP 6.6.1, at 520 eV, without spin–orbit coupling. rev-vdW-DF2 relaxed the crystal, with its cell and in its starting symmetry unless a mode at Γ proved clearly unstable, and the free molecule. r²SCAN-D4, r²SCAN+rVV10 and, in all but the dearest crystals, PBE0-D4 are single points on those structures. The compound is taken to stay this crystal and to evaporate whole: melting, other crystal forms, the loss of a ligand and decomposition weren't calculated, so a value doesn't show that it can be sublimed. Each molecule is in a cube that keeps it over 9 Å from its images, with a dipole correction. The crystal's k-mesh is 2×1×1 for its energies, in a primitive cell of 9.9×14.9×20.3 Å, and repeats over at least 10.5 Å for its relaxation. PBE0's exact exchange is cut off at 7 Å in both phases. No larger or smaller molecule was tried in the vapour. Its vibrations weren't calculated, so it has no vapour pressure, and the crystal's stability is untested.", "known_errors": ["In a check against measurements, rev-vdW-DF2 met our marks for enthalpies and temperatures, but missed our mark for changes between like compounds. They're mostly halides, carbonyls, cyclopentadienyls and β-diketonates, with no amide or alkoxide. Some vibrations, single points and gases' shapes were redone after its first scores.", "On 69 measured crystals the enthalpy's mean error was 13% in rev-vdW-DF2, 13% in r²SCAN-D4, 19% in r²SCAN+rVV10 and 11% in PBE0-D4, with biases of +8%, +3%, +17% and +3%. Part of that is the measurements', as two of one compound differ by 13% on average, in the 39 that have several. In rev-vdW-DF2 the change between 92 like pairs was off by 14 kJ/mol (81% of its mean size), with the right sign in 40 of the 53 changes of 10 kJ/mol or more.", "On 29, the kelvins at which a measured pressure is reached were off by 8%, 12%, 8% and 12%, in that order of methods, and the pressures by a mean 1.0, 1.6, 1.0 and 1.7 powers of ten. For the 16 metal-organics, hypothetical packings included, log10 of the calculated pressure over the measured one averaged +1.2, +1.9, +0.1 and +2.4, and 9 M(acac)3's entropies of sublimation were 12 to 20% too high, which r²SCAN+rVV10's high enthalpies offset.", "Hypothetical packings were off by 24% in 25 enthalpies and 15% in 6 temperatures, in rev-vdW-DF2. The worst temperature, ZrBr4's, was off by -44%.", "A second DFT program, our DFT code, repeated 44 early crystals' static energies on the same structures. It differed by a mean 1.5% in r²SCAN+rVV10, but was always lower in rev-vdW-DF2: by 4 to 7% for compounds with carbon, and by up to 18% for halides.", "In small crystals, 680 eV (six tested) or finer grids (five) moved the static energies by 0.6% at most. Another 3 Å on the least vacuum and the mesh's least repeat (eleven) moved them by up to 0.3%, or 2% in SbI3. A larger cell for the vibrations moved six crystals' entropies by up to 1.6%, and their lowest optical modes by up to 7%, but in 39 whose first cell had forces of over 0.04 eV/Å it moved the entropy by up to 6%, and in 17 of those a low mode by 10 to 58%. ", "For a random 30 early molecules of over 35 atoms, a longer search of the gas's shapes, from another seed, gained at most 0.6 kJ/mol (0.3% of the static energy). "], "spin": {"net_unpaired_electrons": "0", "about": "No other spin of the crystal's own molecule was calculated."}, "sublimation": [{"change": "Pb(C13H22NS2)2, crystal → Pb(C13H22NS2)2, gas", "static_energy_kJ_per_mol": {"rev-vdW-DF2": 219.0, "r²SCAN-D4": 193.0, "r²SCAN+rVV10": 221.7, "PBE0-D4": 198.1, "range": "28.7 kJ/mol, 14% of their mean size"}, "enthalpy_at_298_K_kJ_per_mol_guessed_as_2RT_less": {"rev-vdW-DF2": 214.1, "r²SCAN-D4": 188.0, "r²SCAN+rVV10": 216.8, "PBE0-D4": 193.1, "range": "28.8 kJ/mol, 14% of their mean size"}}], "parts_of_the_first_static_energy_kJ_per_mol": {"parting_the_rigid_molecules_in_rev-vdW-DF2": 231.1, "their_relaxing_in_the_gas_in_rev-vdW-DF2": -12.1, "the_D4_term_of_r²SCAN-D4": 125.7, "the_D4_term_of_PBE0-D4": 211.4}, "in_rev-vdW-DF2": {"mean_bonds_Å": {"measured": {"Pb–S": 2.758}, "relaxed_crystal": {"Pb–S": 2.799}, "gas": {"Pb–S": 2.786}}, "crystal": {"density_g_per_cm3": 1.686, "short_contacts_between_molecules_Å": {"S···H": 2.65, "H···H": 2.02, "C···H": 2.7, "Pb···S": 3.71}, "space_group": "P2_1/c", "hall_symbol": "-P 2ybc", "cell_Å_and_degrees": [14.9, 9.929, 20.844, 90.0, 113.109, 90.0], "fractional_sites": "Pb 0.4241 0.0322 0.2328; S 0.4269 0.8587 0.3327; S 0.3348 0.1260 0.3259; S 0.6095 0.9172 0.2470; S 0.5853 0.1706 0.3138; N 0.3336 0.9279 0.4146; N 0.7537 0.0980 0.3057; C 0.3611 0.9692 0.3632; C 0.6595 0.0634 0.2896; C 0.1740 0.2253 0.4841; C 0.3820 0.5609 0.5373; C 0.9304 0.4389 0.4146; C 0.9346 0.7782 0.2738; C 0.1198 0.1060 0.4387; C 0.2790 0.1880 0.5316; C 0.4677 0.6551 0.5469; C 0.3063 0.5610 0.4618; C 0.8727 0.3601 0.4488; C 0.8748 0.4473 0.3354; C 0.9400 0.8086 0.3474; C 0.9132 0.9059 0.2290; C 0.1758 0.0490 0.3968; C 0.3351 0.1319 0.4895; C 0.4320 0.7976 0.5216; C 0.2718 0.7045 0.4367; C 0.8454 0.2197 0.4167; C 0.8478 0.3073 0.3023; C 0.8467 0.8777 0.3453; C 0.8200 0.9755 0.2266; C 0.2793 0.0104 0.4469; C 0.3606 0.7919 0.4453; C 0.7899 0.2308 0.3375; C 0.8297 0.0061 0.3011; H 0.1341 0.2627 0.5155; H 0.1755 0.3090 0.4495; H 0.3469 0.5948 0.5725; H 0.4087 0.4575 0.5536; H 0.0020 0.3900 0.4266; H 0.9459 0.5410 0.4370; H 0.8755 0.7045 0.2488; H 0.0034 0.7311 0.2768; H 0.0461 0.1373 0.4027; H 0.1095 0.0260 0.4724; H 0.2787 0.1114 0.5701; H 0.3178 0.2761 0.5623; H 0.5090 0.6161 0.5167; H 0.5190 0.6576 0.6020; H 0.2429 0.4980 0.4571; H 0.3385 0.5157 0.4272; H 0.8052 0.4163 0.4413; H 0.9141 0.3519 0.5057; H 0.9185 0.5010 0.3113; H 0.8075 0.5075 0.3231; H 0.0034 0.8745 0.3749; H 0.9524 0.7149 0.3781; H 0.9060 0.8814 0.1754; H 0.9757 0.9763 0.2507; H 0.1384 0.9598 0.3663; H 0.1795 0.1250 0.3594; H 0.3433 0.2099 0.4545; H 0.4086 0.1005 0.5257; H 0.3966 0.8407 0.5546; H 0.4939 0.8638 0.5271; H 0.2201 0.7046 0.3815; H 0.2323 0.7457 0.4675; H 0.9122 0.1583 0.4291; H 0.7987 0.1665 0.4386; H 0.9157 0.2536 0.3084; H 0.8030 0.3160 0.2459; H 0.7839 0.8089 0.3232; H 0.8540 0.9044 0.3985; H 0.8076 0.0704 0.1969; H 0.7561 0.9104 0.2001; H 0.2703 0.9412 0.4854; H 0.3980 0.7427 0.4153; H 0.7239 0.2912 0.3282; H 0.8977 0.0648 0.3254"}, "gas": {"Pb(C13H22NS2)2": {"search": "The learned potential OrbMol-v2 relaxed 32 shaken starts, with any groups turned, and no other isomer tried. DFT relaxed the shape that it has in the crystal's start, and the potential's lowest. The second ended lower, by 4.7 kJ/mol.", "ligand_atoms_at_bonding_distance": "Pb has 4 S", "dipole_D": 4.93, "structure_Å": "Pb 1.614 -2.081 -0.774; S -0.102 -0.327 -1.891; S 2.643 0.571 -1.188; S -0.804 -3.117 0.422; S 0.939 -1.020 1.596; N 0.643 2.245 -1.861; N -1.647 -1.340 2.251; C 1.048 0.967 -1.668; C -0.612 -1.791 1.502; C 3.592 5.132 -0.428; C -3.001 4.185 -3.213; C -5.791 -2.509 2.794; C -0.750 2.534 4.050; C 3.293 5.052 -1.928; C 2.329 4.866 0.399; C -3.038 3.349 -1.930; C -2.063 3.561 -4.250; C -4.703 -3.261 3.566; C -5.306 -2.129 1.391; C -0.961 1.324 4.967; C -1.681 2.468 2.836; C 2.686 3.695 -2.304; C 1.709 3.509 0.048; C -1.632 3.158 -1.351; C -0.649 3.372 -3.687; C -3.409 -2.442 3.648; C -4.016 -1.304 1.452; C -0.743 0.008 4.212; C -1.475 1.168 2.052; C 1.428 3.442 -1.461; C -0.705 2.536 -2.402; C -2.939 -2.063 2.238; C -1.657 -0.044 2.979; H 4.015 6.118 -0.174; H 4.359 4.379 -0.170; H -2.649 5.206 -2.971; H -4.016 4.292 -3.630; H -6.061 -1.589 3.348; H -6.706 -3.120 2.731; H 0.300 2.548 3.702; H -0.913 3.471 4.609; H 4.210 5.224 -2.515; H 2.589 5.862 -2.201; H 1.594 5.672 0.206; H 2.558 4.903 1.478; H -3.474 2.357 -2.154; H -3.694 3.820 -1.178; H -2.023 4.183 -5.159; H -2.465 2.577 -4.558; H -4.493 -4.220 3.057; H -5.051 -3.511 4.582; H -6.086 -1.568 0.850; H -5.118 -3.050 0.809; H -1.992 1.354 5.371; H -0.283 1.372 5.834; H -1.515 3.334 2.172; H -2.732 2.534 3.181; H 2.421 3.667 -3.375; H 3.418 2.893 -2.129; H 2.392 2.697 0.339; H 0.766 3.355 0.601; H -1.239 4.139 -1.023; H -1.659 2.504 -0.465; H 0.001 2.868 -4.422; H -0.206 4.366 -3.488; H -3.597 -1.538 4.258; H -2.614 -3.015 4.155; H -4.229 -0.331 1.934; H -3.636 -1.093 0.438; H 0.310 -0.071 3.902; H -0.957 -0.858 4.861; H -2.195 1.089 1.220; H -0.467 1.155 1.608; H 0.749 4.285 -1.675; H -1.133 1.558 -2.673; H -2.741 -3.001 1.696; H -2.687 0.032 3.368"}}}, "run_times": ["r²SCAN single point on a molecule, to choose its spin, in VASP (77 atoms): 74 s on 32 vCPUs (AMD EPYC).", "rev-vdW-DF2 relaxation of a crystal and its cell in VASP (308 atoms): 2,968 s on 32 vCPUs (AMD EPYC).", "single points on a crystal, up to r²SCAN+rVV10, in VASP (308 atoms): 1,864 s on 32 vCPUs (Intel Xeon).", "single points on a crystal, up to PBE0, in VASP (308 atoms): 4,330 s on 32 vCPUs (Intel Xeon).", "rev-vdW-DF2 single point on a molecule in its crystal's shape, in VASP (77 atoms): 398 s on 32 vCPUs (AMD EPYC).", "a search of a molecule's shapes, with the learned potential OrbMol-v2 (77 atoms): 295 s on 8 vCPUs (AMD EPYC).", "rev-vdW-DF2 relaxation of a molecule in VASP, 2 runs (77 atoms): 1,093 to 2,520 s each on 32 vCPUs (AMD EPYC).", "single points on a molecule, up to r²SCAN+rVV10, in VASP (77 atoms): 841 s on 32 vCPUs (AMD EPYC).", "single points on a molecule, up to PBE0, in VASP (77 atoms): 359 s on 32 vCPUs (AMD EPYC)."]}